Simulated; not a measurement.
{"conductor": "Ru (hcp)", "boundary": "Σ7 (21-30)[0001] symmetric tilt boundary", "disorientation_deg": 21.8, "guest": "Cu", "series": ["The resistance that guests add to the Σ7 (21-30)[0001] symmetric tilt boundary of Ru (hcp)", "The resistance that Cu adds to conductors' grain boundaries"], "method": "Landauer transmission at zero bias between two semi-infinite perfect crystals, from plane-wave PAW DFT in our DFT code, in r²SCAN, PBEsol and LAK (the meta-GGA of Lebeda, Aschebrock and Kümmel), all on one structure. The junction's potential comes from a slab of 109 atoms, with about 15 Å or more of each crystal, k-points that span 38 Å or more, a Gaussian smearing of 0.1 eV and no search for lower electronic states. Each crystal's potential comes from a bulk run of its own. The plane waves fade out smoothly around 450 eV in r²SCAN, 360 eV in PBEsol and 570 eV in LAK. The conductance per area, G, is averaged over the electrons' energies at 300 K, with the atoms at rest, and is summed over 1,058 inequivalent k-points in r²SCAN, which the program refined. With G₁ and G₂ the perfect crystals' ballistic conductances, the specific resistance is 1/G − (1/G₁ + 1/G₂)/2, a formula that takes the arriving electrons' directions to be randomised. 1 fΩ m² is 10⁻¹⁵ Ω m². Those sizes and methods are of the cell with 3.28 guests per nm². The clean boundary has the same cutoffs, in its own repeat.", "structure_found_by": "The clean boundary is flat, ordered and at 0 K. 1,330 trials on interatomic potentials, ranked by the learned potential PET-MAD, proposed its forms. r²SCAN relaxed the best in a periodic bicrystal, whose boundaries are about 12 Å apart, and this is the lowest that ended soundly, or the simplest that ties with it. It was then set between two perfect crystals at r²SCAN's lattice, which were held at the offset of that bicrystal's grains, and r²SCAN relaxed the 18 Å between them again, in a slab with about 7 Å or more of each. At 1.64 guests per nm², a learned potential proposed the guest's sites, r²SCAN relaxed 6 of them, and the lowest sound one was taken. Each denser cell starts from that site in a smaller repeat, with no new search, so it needn't be the lowest form at its coverage, and whether it would form wasn't calculated. Every cell was relaxed as a bicrystal with guests at one of its two boundaries, whose grains could part and slide, and then between perfect crystals as the clean one was. The guests are an ordered array, and not a random one. The dilute guest had no moment over 0.1 μB, so no cell has spin.", "tests": "On 15 ordered grain boundaries in 11 conductors, 25 Å of each crystal in the slab changed the resistance by at most 0.5%. Relaxing a region about 10 Å thicker around each of those boundaries changed its resistance by at most 2%. As a second code, SIESTA with TBtrans repeated 200 of our smaller ordered boundaries in PBEsol, on the same structures and by the same formula. Of those, 95 had a guest, and 183 were drawn at random. It gave no result on 2 more. Our DFT code's whole resistance differed from SIESTA's by a median 1.3%, and by at most 20%. In seven null tests, in which the guest was the host's own atom in a shaken supercell, the resistance came within 1.5% of the clean boundary's, and our margin for a real change is twice that. Without the refined run, what the guests add in the main method moved by a median 0.2% of the clean boundary's resistance, and by at most 3%, in 51 cells of 19 cases. A null test at copper's coherent twin was then 3.6% off, so without that run the margin is 7% at a boundary that reflects under a tenth.", "lab_check": "We found no usable measurement of what a known amount of an impurity adds to a boundary's resistance. On elemental metals' clean boundaries this method missed its lab check, as in earlier studies, since real polycrystals resisted up to several times as much.", "the_dilute_site": {"about": "In r²SCAN, PBEsol and RPBE, on r²SCAN's structures, scaled to each method's lattice, at a fixed length and at 0 K. A negative energy favours the boundary over the guest's lowest site in the bulk. In 20 tests, twice the area moved such an energy by about 0.04 eV on average (3 to 6% of the mean size), and by 0.2 eV at most. The lab check above isn't of these energies.", "sort": "in place of Ru"}, "by_coverage": [{"guests_per_nm2": 1.64, "guests'_spacing_along_their_rows_and_between_those_A": [8.3, 7.3], "doubts": ["Some of these results are doubtful; see the notes after them."], "results": {"r²SCAN": {"specific_resistance_fOhm_m2": 0.615, "conductance_per_fOhm_m2": 0.7713, "perfect_crystal's_ballistic_conductance_per_fOhm_m2": 1.47, "percent_of_channels_reflected": 47.4, "program's_estimate_of_the_k_sum's_error_in_the_conductance_percent": 0.8}, "PBEsol": {"specific_resistance_fOhm_m2": 0.615, "conductance_per_fOhm_m2": 0.7687, "perfect_crystal's_ballistic_conductance_per_fOhm_m2": 1.46, "percent_of_channels_reflected": 47.3, "program's_estimate_of_the_k_sum's_error_in_the_conductance_percent": 0.9}, "LAK": {"specific_resistance_fOhm_m2": 0.62, "conductance_per_fOhm_m2": 0.7687, "perfect_crystal's_ballistic_conductance_per_fOhm_m2": 1.47, "percent_of_channels_reflected": 47.7, "program's_estimate_of_the_k_sum's_error_in_the_conductance_percent": 0.8}}, "clean_boundary's_specific_resistance_fOhm_m2": {"r²SCAN": 0.576, "PBEsol": 0.579, "LAK": 0.579}, "added_resistance_fOhm_m2": {"r²SCAN": 0.039, "PBEsol": 0.036, "LAK": 0.042}, "added_as_percent_of_the_clean": {"r²SCAN": 7, "PBEsol": 6, "LAK": 7}, "agreement": "All 3 methods with a value have it raise the resistance, by 6% to 7%.", "in_r²SCAN": {"guest's_neighbours_within_1.25_times_its_shortest_bonds_A": {"Ru": [2.39, 2.41, 2.55, 2.58, 2.58, 2.59, 2.59, 2.59, 2.63]}, "widening_over_the_clean_boundary_A": -0.08, "grains'_slide_from_the_start_A": 0.26, "largest_change_in_a_distance_under_3.5_A_from_the_start_A": 0.23, "guest's_Bader_charge_e": 0.01}, "notes_on_the_results": {"doubts": ["In r²SCAN and PBEsol and LAK this cell or the clean one lacks the second, refined self-consistent run, so their difference is less sure."]}}, {"guests_per_nm2": 3.28, "guests'_spacing_along_their_rows_and_between_those_A": [4.3, 7.2], "doubts": ["Some of these results are doubtful; see the notes after them."], "results": {"r²SCAN": {"specific_resistance_fOhm_m2": 0.596, "conductance_per_fOhm_m2": 0.7815, "perfect_crystal's_ballistic_conductance_per_fOhm_m2": 1.46, "percent_of_channels_reflected": 46.6, "program's_estimate_of_the_k_sum's_error_in_the_conductance_percent": 0.6}, "PBEsol": {"specific_resistance_fOhm_m2": 0.592, "conductance_per_fOhm_m2": 0.782, "perfect_crystal's_ballistic_conductance_per_fOhm_m2": 1.46, "percent_of_channels_reflected": 46.3, "program's_estimate_of_the_k_sum's_error_in_the_conductance_percent": 0.7}, "LAK": {"specific_resistance_fOhm_m2": 0.608, "conductance_per_fOhm_m2": 0.775, "perfect_crystal's_ballistic_conductance_per_fOhm_m2": 1.47, "percent_of_channels_reflected": 47.1, "program's_estimate_of_the_k_sum's_error_in_the_conductance_percent": 0.7}}, "clean_boundary's_specific_resistance_fOhm_m2": {"r²SCAN": 0.576, "PBEsol": 0.579, "LAK": 0.579}, "added_resistance_fOhm_m2": {"r²SCAN": 0.02, "PBEsol": 0.013, "LAK": 0.029}, "added_as_percent_of_the_clean": {"r²SCAN": 4, "PBEsol": 2, "LAK": 5}, "agreement": "The change is within our margin of 3% in some of the methods.", "in_r²SCAN": {"guest's_neighbours_within_1.25_times_its_shortest_bonds_A": {"Ru": [2.38, 2.38, 2.51, 2.53, 2.53, 2.54, 2.54, 2.63, 2.64]}, "widening_over_the_clean_boundary_A": -0.16, "grains'_slide_from_the_start_A": 0.42, "largest_change_in_a_distance_under_3.5_A_from_the_start_A": 0.35, "guest's_Bader_charge_e": 0.01}, "notes_on_the_results": {"doubts": ["From its start at the searched site the grains slid by 0.4 Å, and neighbours' distances changed by up to 0.3 Å. So the boundary has changed its form, and the added resistance includes that.", "In r²SCAN and PBEsol and LAK this cell or the clean one lacks the second, refined self-consistent run, so their difference is less sure."]}}], "the_boundary": {"about": "In r²SCAN, for the clean boundary in the periodic bicrystal. A bond joins atoms within 3.24 Å. An atom is disturbed if its neighbours lie, as a root mean square, over a tenth of the shortest bond from their places in either grain.", "lattice_constants_A": [2.704, 2.704, 4.262], "energy_J_m2": 1.841, "excess_volume_A3_per_A2": 0.29, "repeat's_area_A2": 30.5, "the_boundary's_plane_is": "no mirror or glide plane", "disturbed_atoms_per_nm2": 32.8, "net_bonds_missing_per_nm2": 9.8, "shortest_distances_A": {"bicrystal": {"Ru–Ru": 2.38}, "bulk": {"Ru–Ru": 2.64}}}, "structure_at_3.28_guests_per_nm2": {"guest's_place_among_the_atoms_between_counted_from_0": 17, "repeat_in_the_plane_A": [[4.2623, 0.0, 0.0], [0.0, 7.1544, 0.0]], "lower_crystal": {"fills_the_heights_below_A": 3.172, "vectors_A": [[4.2623, 0.0, 0.0], [0.0, 7.1544, 0.0], [0.0, -2.5551, 0.8851]], "atoms_A": [["Ru", 1.066, 1.728, 5.68], ["Ru", 3.197, 3.261, 5.975]]}, "atoms_between_A": [["Ru", 3.197, 3.767, 3.316], ["Ru", 1.066, 6.838, 3.898], ["Ru", 3.197, 1.215, 4.214], ["Ru", 1.066, 4.278, 4.787], ["Ru", 3.197, 5.818, 5.07], ["Ru", 1.066, 1.716, 5.705], ["Ru", 3.197, 3.257, 5.983], ["Ru", 1.066, 6.33, 6.527], ["Ru", 3.197, 0.699, 6.916], ["Ru", 1.066, 3.782, 7.455], ["Ru", 3.197, 5.318, 7.661], ["Ru", 1.066, 1.225, 8.408], ["Ru", 3.197, 2.732, 8.647], ["Ru", 1.066, 5.865, 9.073], ["Ru", 3.197, 0.229, 9.668], ["Ru", 1.066, 3.204, 10.103], ["Ru", 3.197, 4.793, 10.229], ["Cu", 1.066, 5.487, 11.419], ["Ru", 3.197, 2.294, 11.425], ["Ru", 1.066, 0.847, 11.441], ["Ru", 3.197, 4.812, 12.614], ["Ru", 1.066, 3.219, 12.743], ["Ru", 3.197, 0.241, 13.197], ["Ru", 1.066, 5.882, 13.767], ["Ru", 3.197, 2.755, 14.197], ["Ru", 1.066, 1.244, 14.433], ["Ru", 3.197, 5.335, 15.183], ["Ru", 1.066, 3.796, 15.39], ["Ru", 3.197, 0.717, 15.929], ["Ru", 1.066, 6.345, 16.32], ["Ru", 3.197, 3.275, 16.867], ["Ru", 1.066, 1.733, 17.144], ["Ru", 3.197, 5.84, 17.78], ["Ru", 1.066, 4.301, 18.057], ["Ru", 3.197, 1.234, 18.631], ["Ru", 1.066, 6.863, 18.951], ["Ru", 3.197, 3.787, 19.52], ["Ru", 1.066, 2.253, 19.815], ["Ru", 3.197, 6.345, 20.419], ["Ru", 1.066, 4.808, 20.703], ["Ru", 3.197, 1.742, 21.298]], "upper_crystal": {"fills_the_heights_above_A": 21.445, "vectors_A": [[-4.2623, 0.0, 0.0], [0.0, -7.1544, 0.0], [0.0, 2.5551, 0.8851]], "atoms_A": [["Ru", 3.197, 5.835, 17.757], ["Ru", 1.066, 4.302, 18.052]]}}, "run_times": ["r²SCAN relaxation between two leads, in our DFT code (73 atoms): 12 s on one H200.", "r²SCAN relaxation of a bicrystal and its third vector, in our DFT code (108 atoms): 155 s on 32 vCPUs (AMD EPYC).", "r²SCAN relaxation of a bicrystal and its third vector, in our DFT code (108 atoms): 14 s on one H200.", "r²SCAN relaxation between two leads, in our DFT code, 2 runs (73 to 146 atoms): 120 to 461 s each on 32 vCPUs (AMD EPYC).", "r²SCAN transmission in our DFT code (218 atoms): 202 s on one H100.", "PBEsol transmission in our DFT code (218 atoms): 176 s on one H100.", "LAK transmission in our DFT code (218 atoms): 205 s on one H100.", "r²SCAN transmission in our DFT code, 2 runs (109 atoms): 1,164 to 4,842 s each on 32 vCPUs (Intel Xeon).", "PBEsol transmission in our DFT code, 2 runs (109 atoms): 3,453 to 3,491 s each on 32 vCPUs (Intel Xeon).", "LAK transmission in our DFT code, 2 runs (109 atoms): 3,828 to 5,262 s each on 32 vCPUs (Intel Xeon).", "r²SCAN relaxation of a bicrystal and its third vector, in our DFT code, 2 runs (54 atoms): 72 to 234 s each on 16 vCPUs (AMD EPYC)."]}